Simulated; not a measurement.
{"formula": "SrAgIn", "space_group": "Imm2", "property": "orbital make-up of the electronic states", "method": {"name": "r²SCAN, with Löwdin's projections of the states", "program": "our DFT code", "known_error": "In our tests on 61 crystals, our DFT code and VASP agreed within 0.05 eV on a centre and 1 point on a share nine times in ten, but another choice of orbitals often changes a share by 10 to 60% of itself, and typically moves a centre by 0.1 eV, or by 0.3 for an early metal's d and 0.7 for a metal's p."}, "notes": ["Our DFT code projects the states on free atoms' orbitals, made orthogonal by Löwdin's method, and our own script averages over energy, so counts and shares are approximate.", "A shell's centre is the mean energy of the middle 80% of its filled states, over all its element's atoms, and its marks are the means around their 10% and 90% points. Its count includes its share of the bonds, so a formally empty shell has one too.", "Energies are from the Fermi level, and states are counted down to −12 eV, or −17 for In 5s and In 5p. A shell may have gaps between its marks, so its centre is a mean and needn't be a level. Weight in a distant band can pull a mark far out, and the centre too.", "Densities of states are of both spins, and are converged to about 5%, except beside narrow peaks and in dips. Those at the Fermi level are averaged over about 0.1 eV, so beside a steep edge they take in its tail.", "The rest of the states lies in shells that aren't named, such as most elements' outer s, or in no orbital, as between the atoms. Most metals' empty p shells aren't projected on, so their neighbours' counts and shares take in part of that weight.", "The empty d shell of Sr is projected on for the shares, and not for the counts.", "The d shell of Sr is wide enough to take in part of the neighbours' states, so its weight at the Fermi level can be too high.", "These states are calculated without spin–orbit coupling, which would split In 5p."], "caution": "The crystal's structure or ground state is in some doubt; see the notes after the results.", "values": {"filled_shells": {"Ag 4d": {"electrons_per_atom": 9.8, "centre_eV": -4.79, "lower_mark_eV": -5.2, "upper_mark_eV": -4.3}, "In 5s": {"electrons_per_atom": 1.5, "centre_eV": -5.37, "lower_mark_eV": -7.0, "upper_mark_eV": -1.9}, "In 5p": {"electrons_per_atom": 2.9, "centre_eV": -1.62, "lower_mark_eV": -4.7, "upper_mark_eV": -0.2}}, "states_at_the_fermi_level_per_eV_per_atom": 0.5, "mean_states_per_eV_per_atom_in_ranges_from_the_fermi_level": {"−1.5 to 0 eV": 0.51, "−0.3 to 0 eV": 0.63, "0 to 0.3 eV": 0.42, "0 to 1.5 eV": 0.41}, "shares_at_the_fermi_level_percent": {"In 5p": 55, "Sr 4d": 30, "Ag 4d": 3, "In 5s": 3, "the rest": 9}, "states_at_the_fermi_level_per_eV_per_atom_of_its_element": {"Sr 4d": 0.46, "Ag 4d": 0.045, "In 5s": 0.04, "In 5p": 0.83}}, "structure": {"cell": {"a": 4.972, "b": 7.994, "c": 8.321}, "sites": [["Sr", "2a", 0, 0, 0], ["Sr", "2b", 0, 0.5, 0.1022], ["Ag", "4d", 0, 0.1973, 0.3863], ["In", "4d", 0, 0.3119, 0.7153]], "relaxed_in": "r²SCAN", "starting_structure": "a calculated one from the Open Quantum Materials Database"}, "ground_state": {"method": "r²SCAN", "program": "our DFT code", "energy_above_hull_meV_per_atom": 0, "magnetic_order": "none"}, "notes_on_the_results": {"notes": ["Within 1.5 eV of the Fermi level the density of states, per eV and atom and averaged over about 0.1 eV, is highest (0.70) at +1.10 eV. It stays above half of that from +0.73 to +1.28 eV. Within 1.5 eV of the Fermi level it is lowest (0.24) at +1.45 eV.", "The remaining notes are on the crystal's structure and ground state.", "Learned potentials relaxed some other structures of this formula and put them higher, and DFT didn't calculate them, so one may still be lower."]}, "run_times": {"this_property": ["Our DFT code, r²SCAN single point with density of states, 2 runs (6 atoms, 8×8×8 k-mesh, 15×15×15 k-mesh for the density of states): 45 to 48 s each on 16 vCPUs (AMD EPYC).", "Of these, the runs added for the analysis of the shells (methods run: r²SCAN) used 13 vCPU-minutes.", "Of these, the runs added for the analysis of the Fermi level (methods run: r²SCAN) used 12 vCPU-minutes.", "A calculation may also rest on runs that weren't added for it."]}}